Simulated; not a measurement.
{"formula": "PaMnAsO", "space_group": "P4/nmm", "property": "magnetic ground state among collinear orders", "method": {"name": "r²SCAN", "program": "dft", "known_error": "On compounds of Ce, Yb and the actinides in our tests, it told rightly whether a magnet has a net moment or is an antiferromagnet in 29 of 41, and gave moments to 30 of 43 that have no magnetic order. Its competing phases and elements may have used any of our builds. Put on one zero, their energies agreed within 0.13 meV per atom in nine of ten, but about one magnetic run in fifty ended in another state."}, "notes": ["The moments are spins alone, and a site's is that within a sphere whose radius is about 0.4 of its atom's shortest bond.", "The values with spin–orbit coupling rest on a further run, with no atom moved and the spins started along c. All the others leave it out.", "Moments that are too large can reverse the polarisation's sign, as they do in iron.", "Few compounds of Pa have been made, so a missing competing phase is likelier than usual.", "A partly filled 5f shell has several states in r²SCAN, and a calculation can end in one that is up to 0.1 eV per atom above the lowest, with another gap and another ranking of the magnetic orders. In our tests, r²SCAN's volumes for metals with moments on uranium, plutonium or americium ran from 6% too small to 15% too large.", "In our tests r²SCAN made most magnetic metals' net moments too large, a few by over half. A weak moment can be several times too large, and even a large one may not be real.", "DFT can miss strong correlation in the 5f bands of protactinium, so the real states at the Fermi level may be quite different."], "caution": "Some of these results are doubtful; see the notes after them.", "structure": {"origin_choice": 2, "cell": {"a": 3.873, "c": 8.589}, "sites": [["Pa", "2c", 0.25, 0.25, 0.3437], ["Mn", "2a", 0.75, 0.25, 0], ["As", "2c", 0.25, 0.25, 0.8086], ["O", "2b", 0.75, 0.25, 0.5]], "relaxed_in": "r²SCAN", "starting_structure": "a calculated one from the Open Quantum Materials Database"}, "values": {"magnetic_order": "ferromagnetic", "kind_of_order_is_decided_in_this_method": true, "net_moment_μB_per_formula_unit": 3.01, "magnetisation_T": 0.54, "site_moments_μB": {"Pa": -0.4, "Mn": 3.52}, "spin_polarisation_at_fermi_level_percent": -93, "with_spin_orbit": {"sizes_of_spin_moments_μB": {"Pa": 0.35, "Mn": 3.51}, "net_spin_moment_μB_per_formula_unit": 3.07}, "without_it_on_the_same_k_points": {"sizes_of_spin_moments_μB": {"Pa": 0.41, "Mn": 3.52}, "net_spin_moment_μB_per_formula_unit": 3.0}, "list_of_orders": [{"order": "parallel spins", "energy_meV_per_magnetic_atom": 0}, {"order": "spins opposed in none of the Mn–Mn pairs at 2.74 Å and all at 8.59 Å", "energy_meV_per_magnetic_atom": 11.9}, {"order": "spins opposed in 1/4 of the Mn–Mn pairs at 2.74 Å and none at 8.59 Å", "energy_meV_per_magnetic_atom": 65}, {"order": "spins opposed in 1/4 of the Mn–Mn pairs at 2.74 Å and all at 8.59 Å", "energy_meV_per_magnetic_atom": 69}, {"order": "spins opposed in all of the Mn–Mn pairs at 2.74 Å and none at 8.59 Å", "energy_meV_per_magnetic_atom": 91}]}, "ground_state": {"method": "r²SCAN", "program": "dft", "energy_above_hull_meV_per_atom": 0}, "notes_on_the_results": {"notes": ["By their coarse meshes of k-points, the list's energies can be several meV off.", "The polarisation is averaged over about 0.1 eV, and is negative since it favours the minority spin.", "The moments on protactinium are the spins alone, without the orbital moment, which opposes the spin and is usually as large or larger. The real moments on protactinium, and their order, may be quite different, and in many such metals they vanish.", "The opposed moments on Pa are too small to count in the order's name, and over 0.5 μB they would make it ferrimagnetic.", "This is the lowest state found from 11 collinear starts. The list's distances and energies, per Mn, are from rougher runs with fewer k-points, on the structure relaxed from parallel spins. With the two compared states relaxed and with the full k-points, the best other state lies 11.3 meV per Mn higher. The list leaves out further states, from +69 up."]}}